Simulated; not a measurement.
{"formula": "Cd2P2Se6", "space_group": "R-3", "property": "lattice thermal conductivity", "of": {"temperature_K": 300}, "method": {"name": "the phonons' Boltzmann equation with three-phonon, four-phonon and isotope scattering, and wave-like tunnelling between branches, on forces from r²SCAN+rVV10", "program": "The DFT code, phono3py 4.13 and FourPhonon 1.3, with our own scripts for the force constants", "known_error": "In our test of r²SCAN+rVV10 near 300 K on 14 crystals of layers or chains, and none of molecules, it was typically a factor of 1.4 from the measured value, and mostly too high."}, "notes": ["The crystal is taken as perfectly ordered, and any mixing of its elements on one kind of site, as in a solid solution, would usually lower the conductivity, and greatly if their masses differ widely.", "The conductivity is a mean over directions, for the perfect lattice as it is at 0 K, whether or not that survives to this temperature.", "The force constants were fitted to the forces in 142 randomly displaced supercells, with Born charges found by perturbation theory with r²SCAN.", "Across weak bonds the value is the least sure: in three layered crystals, other random supercells moved it by 11 to 24%, and the ratio of the best direction to the worst by up to 37%.", "The strongest bonds set the cubic forces' share, which says little of a loosely held atom.", "The carriers' medians are weighted by the heat that each mode carries, and that of the free path needn't be the product of the other two. These medians follow whichever modes still carry the heat, so more scattering can raise them.", "The carriers' speed along a direction is only its part that way, and the figures that name no direction are of the mean.", "Branches are counted from the lowest at each wavevector.", "The phonons' mesh has 1,089 wavevectors, and a listed mode's share of the heat is that of all its equivalent wavevectors together. The modes nearest Γ also stand for the longer waves that the mesh misses, so their shares, and those of the lowest frequencies, depend on the mesh.", "Tunnelling between branches is in the conductivity, and is left out of the shares of the heat and of the medians.", "Wavevectors q are in the reciprocal axes of the conventional cell.", "The remaining notes are on the crystal's structure and ground state.", "The gap in r²SCAN+rVV10 is typically 20 to 30% too narrow, by our tests."], "values": {"conductivity_W_per_m_K": 1.3, "conductivity_by_axis_W_per_m_K": {"a": 1.7, "b": 1.7, "c": 0.54}, "isotopically_pure_conductivity_W_per_m_K": 1.3, "conductivity_in_100_nm_grains_W_per_m_K": 0.98, "conductivity_by_axis_within_one_100_nm_grain_W_per_m_K": {"a": 1.3, "b": 1.3, "c": 0.33}, "frequency_below_which_heat_is_carried_in_100_nm_grains_cm-1": {"50%": 38, "90%": 106}, "percent_of_heat_by_the_lowest_three_branches_in_100_nm_grains": 54, "lattice_thermal_diffusivity_mm2_per_s": 0.84, "isochoric_heat_capacity_MJ_per_m3_K": 1.54, "heat_carriers": {"median_free_path_nm": 25, "median_speed_km_per_s": 1.9, "median_lifetime_ps": 10, "percent_of_heat_capacity_that_carries_half_the_heat": 0.73}, "heat_carriers_along_the_best_direction": {"median_speed_km_per_s": 1.7, "median_lifetime_ps": 9.1, "percent_of_heat_capacity_that_carries_half_the_heat": 0.52}, "heat_carriers_along_the_worst_direction": {"median_speed_km_per_s": 1.3, "median_lifetime_ps": 46, "percent_of_heat_capacity_that_carries_half_the_heat": 0.06}, "frequency_below_which_heat_is_carried_cm-1": {"50%": 31, "90%": 80}, "percent_of_heat_by_frequency_cm-1": {"0 to 20": 24, "20 to 40": 39, "40 to 60": 22, "60 to 80": 4, "80 to 100": 2, "100 to 120": 2, "120 to 140": 1, "over 140": 5}, "percent_of_heat_by_branch": {"1": 22, "2": 18, "3": 21, "4": 25, "5": 1, "6": 2, "7 to 30": 11}, "modes_that_carry_the_most_heat": [{"branch": 3, "at": "q = (1/11, 0, 0)", "equivalent_wavevectors": 6, "frequency_cm-1": 22, "speed_km_per_s": 4.0, "lifetime_ps": 24, "percent_of_heat": 5.2}, {"branch": 2, "at": "q = (1/11, 0, 0)", "equivalent_wavevectors": 6, "frequency_cm-1": 13, "speed_km_per_s": 2.3, "lifetime_ps": 42, "percent_of_heat": 3.0}, {"branch": 3, "at": "q = (0, 1/11, 1/3)", "equivalent_wavevectors": 6, "frequency_cm-1": 24, "speed_km_per_s": 3.6, "lifetime_ps": 16, "percent_of_heat": 2.7}, {"branch": 1, "at": "q = (1/11, 0, 0)", "equivalent_wavevectors": 6, "frequency_cm-1": 7, "speed_km_per_s": 1.3, "lifetime_ps": 110, "percent_of_heat": 2.6}, {"branch": 1, "at": "q = (1/11, 0, 1/3)", "equivalent_wavevectors": 6, "frequency_cm-1": 14, "speed_km_per_s": 1.8, "lifetime_ps": 65, "percent_of_heat": 2.6}, {"branch": 3, "at": "q = (1/11, 0, 1/3)", "equivalent_wavevectors": 6, "frequency_cm-1": 24, "speed_km_per_s": 3.6, "lifetime_ps": 14, "percent_of_heat": 2.3}, {"branch": 3, "at": "q = (0, 0, 1/3)", "equivalent_wavevectors": 2, "frequency_cm-1": 13, "speed_km_per_s": 2.3, "lifetime_ps": 81, "percent_of_heat": 2.2}, {"branch": 2, "at": "q = (1/11, 0, 1/3)", "equivalent_wavevectors": 6, "frequency_cm-1": 14, "speed_km_per_s": 2.1, "lifetime_ps": 39, "percent_of_heat": 2.2}], "heat_capacity_weighted_anharmonic_linewidth_percent_of_frequency": 3.3, "cubic_forces_at_classical_thermal_displacements_percent_of_harmonic": 17, "four_phonon_percent_of_heat_carrying_phonons_scattering": 14, "tunnelling_percent_of_conductivity": 9}, "structure": {"cell": {"a": 6.519, "c": 20.222}, "sites": [["Cd", "6c", 0, 0, 0.1721], ["P", "6c", 0, 0, 0.4441], ["Se", "18f", 0.013, 0.3281, 0.5875]], "relaxed_in": "r²SCAN+rVV10", "starting_structure": "a calculated one from the Materials Project"}, "ground_state": {"method": "r²SCAN+rVV10", "program": "dft", "energy_above_hull_meV_per_atom": 0, "magnetic_order": "none"}, "notes_on_the_results": {"notes": ["The conductivity would be 19% higher without four-phonon scattering, and unchanged in the relaxation-time approximation.", "Our own correction for the longest sound waves, which phono3py's mesh samples poorly, gives 11% of the conductivity.", "The grains' walls are taken to scatter every phonon. The conductivity in grains includes 0.12 W/(m K) of tunnelling, which was calculated again with the walls' scattering added to the modes' widths. The values by axis within one grain include tunnelling.", "Tunnelling isn't calculated again for the mean values without four-phonon scattering and with one isotope of each element, but is held at 0.12 W/(m K).", "By the fitted force constants, the lowest optical mode at Γ is 30 cm⁻¹, with 59% of its kinetic energy on Cd and 41% on Se; and the lowest mode of the waves that double the cell, at q = (0, 0, 3/2), is 23 cm⁻¹, moving the atoms mostly perpendicular to c, with 58% of its kinetic energy on Se and 35% on Cd. Under 40 cm⁻¹ the fit can be off by tens of cm⁻¹, and can hide a weak instability. A mode can be low because its atoms are heavy, so these shares needn't show which atom is held most loosely.", "A separate calculation of its harmonic spectrum, by frozen waves, found no imaginary mode at its own wavevectors."]}, "run_times": {"this_property": ["Drawing of randomly displaced supercells: 2 s on 4 vCPUs (AMD EPYC).", "r²SCAN+rVV10 single point, 146 runs: from 7 s (30 atoms, 12 k-points) to 32 s (50 atoms, 9 k-points) on 16 vCPUs (AMD EPYC), summing to 38 min.", "r²SCAN DFPT permittivity and Born charges with their ground state (10 atoms, 4×4×4 k-mesh, further k-points of its own for the field's response): 38 s on 16 vCPUs (AMD EPYC).", "phono3py and FourPhonon, phonon Boltzmann transport with three-phonon scattering and randomly sampled four-phonon processes, after a fit of force constants to given forces (10 atoms, 1,089 three-phonon q-points): 3.4 min on 16 vCPUs (AMD EPYC).", "Together these used 11 vCPU-hours."]}}